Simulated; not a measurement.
{"step": "Ta(CH3)* → Ta* + CH3*", "face": "Al₃Ta(110)", "about": "Part of a network of reactions for the thermal atomic layer deposition of Al3Ta on itself. The slab was cut from the crystal at rev-vdW-DF2's lattice (a = 3.846, c = 8.550 Å), and is 8.1 Å thick, with its lowest 57% of atoms held and Al outermost. In rev-vdW-DF2 it had the lowest surface energy of 23 endings of 9 low-index faces that aren't polar, each in its smallest cell, at chemical potentials midway between those of the film's equilibria with its two neighbouring solids. In rev-vdW-DF2's tests of this slab with Cl, CO and an adatom, a finer k-mesh than the energies' moved an energy of adsorption by up to 0.01 eV (0.7%), a wider cell (where the site was the same) by 0.01 eV (0.6%), and more held layers by 0.04 eV (2.3%), where the percentages are of those energies' mean size.", "method": "Plane-wave PAW DFT in our DFT code. rev-vdW-DF2 made the structures and vibrations, from starts that learned potentials proposed, and r²SCAN+rVV10, optB88-vdW and RPBE are single points on those structures. optB88-vdW is close kin to rev-vdW-DF2, so their agreement shows little, and RPBE has no dispersion, so it binds large fragments too weakly. A star marks what is adsorbed. Each fragment is alone in its cell on a clean face, where a film that grows is crowded and rough. Energies are electronic, with no zero-point energy unless they say so. The slab is Al66Ta18, with its lowest 48 atoms held, in a cell of 1.40 nm² by 25 Å, with a dipole correction. Its k-mesh is 2×2 shifted for structures and 3×3 for energies, which are extrapolated from a Gaussian smearing of 0.2 eV. Each energy had a search for lower electronic states. rev-vdW-DF2's also tested for a magnet, and the other methods have spin only where it found one. Wavenumbers are with the slab held still, so by the reduced mass the stretch of a bond to one of its atoms is too low, by up to about half where that atom is much the lighter. Reactants and products are each at their lowest found, and apart, from runs that aren't among those timed here. Atoms count as bonded within 1.22 times the sum of their covalent radii plus 0.1 Å, and hollows of different stacking aren't told apart.", "search": "The learned potential PET-MAD began 18 scans and 40 guesses with the bonds half made, and refined the lowest, which it also tried at 24 other places. Another learned potential climbed from 32 copies of the lowest tops. DFT tried 2 of the lowest paths, and a lower one may exist. Moves between sites and conformers are taken to be faster than the step. One calculator jumped between all these structures, which is the likely cause of any warning on its trajectory's energy.", "known_errors": ["Against 15 barriers of small molecules on Ru, Rh, Ir and NiAl, derived from measurements (three are those of functionals that match molecular beams, one of them RPBE), the mean absolute error was 0.41 eV (46% of the mean size) in rev-vdW-DF2, 0.50 (55%) in r²SCAN+rVV10, 0.35 (39%) in optB88-vdW and 0.16 (18%) in RPBE. On average rev-vdW-DF2 put the 7 from the gas 0.56 eV (77%) too low, the 5 splittings on the surface 0.29 eV (31%) too low and the 3 recombinations 0.28 eV (22%) too high. In rev-vdW-DF2, 29 differences between them of over 0.2 eV (0.87 on average) were 58% off, and 86% had the right sign. So rev-vdW-DF2 missed our pass mark (0.2 eV and 25%, with differences under 50% off and 85% right in sign). RPBE met it. Trends between faces are barely tested. No measured case had a halogen, a precursor or a large ligand, or was on Mo or a silicide.", "In all 26 whole reactions that were checked against tabulated enthalpies (of metal halides, carbonyls and RuO₄), all four methods put the way from the gaseous precursor to the film too far uphill, by a mean 1.6 to 1.9 eV a molecule (47% to 57% of the mean size). Their spread doesn't show this error, and how it's shared among the steps is unknown.", "A random 162 steps were searched again on PET-MAD alone, about three times as hard and from another seed. In rev-vdW-DF2 its top was over 0.1 eV lower (about 14% of a typical barrier) in 24, and that much higher in 11. Only 10 of the lower ones were converged saddles that lead to the products, and those were at most 0.5 eV lower.", "As a test of the program alone, VASP made r²SCAN+rVV10 single points on the same structures for 1099 steps of smaller fragments without spin. Its barriers differed from our DFT code's by a mean 0.004 eV (0.6% of their mean size), and by at most 0.03."], "outcome": "The top is a saddle that was converged on DFT's forces, with a negative curvature along its mode. DFT relaxations from its two sides gave the structures before and after it. Those could stop at 0.05 eV/Å, so either may be a shelf and no true minimum.", "top_above_the_reactants_eV": {"rev-vdW-DF2": 0.91, "r²SCAN+rVV10": 1.03, "optB88-vdW": 0.91, "RPBE": 0.96, "range": "0.12 eV, 13% of their mean size (0.12 eV without RPBE)"}, "reaction_energy_eV": {"rev-vdW-DF2": 0.47, "r²SCAN+rVV10": 0.66, "optB88-vdW": 0.43, "RPBE": 0.42, "range": "0.24 eV, 48% of their mean size (0.23 eV without RPBE)", "signs": "agree"}, "rates": {"about": "By transition-state theory, at kT/h over the highest in free energy of the top and the two sides, with no tunnelling, diffusion or count of equivalent paths. Where two fragments meet, a constant is per site, and is to be multiplied by both coverages. The adsorbate's atoms vibrate harmonically on a rigid slab, with imaginary modes and those under 50 cm⁻¹ raised to that, which understates the entropy of what is loosely bound.", "°C": [200, 300, 400], "forward": {"rev-vdW-DF2_zero_point_change_to_the_top_eV": 0.0, "rev-vdW-DF2_prefactor_over_the_top_at_300_°C_per_s": "2.5e+12", "log10_rate_constant_per_s": {"rev-vdW-DF2": [2.7, 4.4, 5.6], "r²SCAN+rVV10": [1.5, 3.4, 4.7], "optB88-vdW": [2.8, 4.4, 5.6], "RPBE": [2.2, 4.0, 5.2], "range": [1.3, 1.0, 0.9], "range_without_RPBE": [1.3, 1.0, 0.9]}}, "backward": {"rev-vdW-DF2_zero_point_change_to_the_top_eV": -0.03, "rev-vdW-DF2_prefactor_over_the_top_at_300_°C_per_s": "9.0e+11", "log10_rate_constant_per_s": {"rev-vdW-DF2": [7.6, 8.4, 8.9], "r²SCAN+rVV10": [8.3, 8.9, 9.4], "optB88-vdW": [7.2, 8.0, 8.6], "RPBE": [6.6, 7.5, 8.2], "range": [1.7, 1.4, 1.2], "range_without_RPBE": [1.1, 0.9, 0.8]}}}, "in_rev-vdW-DF2": {"apart": {"Ta(CH3)*": "Ta to 5 Al and 1 Ta", "Ta*": "Ta to 6 Al and 1 Ta", "CH3*": "C to 1 Al"}, "along_the_path": {"before": {"eV_against_the_top_on_the_structures_mesh": -0.81, "parting_Ta1–C2_Å": 2.29, "bonded": "Ta to 5 Al and 1 Ta; C to 1 Al"}, "top": {"eV_against_the_top_on_the_structures_mesh": 0.0, "parting_Ta1–C2_Å": 3.64, "bonded": "Ta to 5 Al and 1 Ta; C to 2 Al"}, "after": {"eV_against_the_top_on_the_structures_mesh": -0.41, "parting_Ta1–C2_Å": 4.86, "bonded": "Ta to 5 Al and 1 Ta; C to 1 Al"}}, "at_the_top": {"bonds_to_the_slab_Å": {"Ta1–Ta(s)": [2.5], "Ta1–Al(s)": [2.67, 2.72, 2.76, 2.87, 3.2], "C2–Al(s)": [2.19, 2.29]}, "own_bonds_Å": {"C2–H3": 1.1, "C2–H4": 1.11, "C2–H5": 1.1}, "bader_charge_e": -1.32, "bader_charges_e": {"Ta1": -0.48, "C2": -0.86, "H3": 0.02, "H4": 0.01, "H5": 0.0}, "work_function_eV": {"clean": 4.01, "with_it": 3.93}, "d_band_centre_of_the_bonded_atoms_when_clean_eV": 0.47, "largest_move_of_a_slab_atom_Å": 0.3, "wavenumbers_cm-1": "95i 74 108 112 156 195 326 402 606 1168 1357 1371 2827 2912 2970", "structure_Å": "Ta1 0.00 0.00 1.08; C2 3.04 -1.84 1.88; H3 2.34 -2.50 2.42; H4 4.02 -2.16 2.30; H5 2.90 -0.79 2.22; Ta(s) 0.26 -0.06 -1.40; Al(s) -2.45 -0.05 -0.97; Al(s) -1.18 2.24 0.24; Al(s) 1.58 -2.21 0.15; Al(s) 1.54 2.11 0.20; Al(s) -1.17 -2.32 0.27; Al(s) 4.24 -2.17 0.08"}}, "run_times": ["a search for a fragment's poses with the learned potential PET-MAD (89 atoms): 211 s on 16 vCPUs (AMD EPYC).", "a search for a step's saddles with the learned potential PET-MAD (89 atoms): 999 s on 16 vCPUs (AMD EPYC).", "rev-vdW-DF2 search for a saddle and its ends in our DFT code, with the learned potential PET-MAD choosing the steps (89 atoms): 649 s on 16 vCPUs (AMD EPYC).", "rev-vdW-DF2 relaxation of a slab in our DFT code (84 atoms): 35 s on 16 vCPUs (AMD EPYC).", "rev-vdW-DF2 single point on a slab in our DFT code, with a search for lower electronic states, 3 runs (84 to 89 atoms): 18 to 339 s each on 16 vCPUs (AMD EPYC).", "r²SCAN+rVV10 single point on a slab in our DFT code, with a search for lower electronic states, 2 runs (84 to 89 atoms): 126 to 421 s each on 16 vCPUs (AMD EPYC, Intel Xeon).", "optB88-vdW single point on a slab in our DFT code, with a search for lower electronic states, 2 runs (84 to 89 atoms): 29 to 61 s each on 16 vCPUs (AMD EPYC).", "RPBE single point on a slab in our DFT code, with a search for lower electronic states, 2 runs (84 to 89 atoms): 28 to 79 s each on 16 vCPUs (AMD EPYC, Intel Xeon).", "searches for saddles and their ends with a learned potential, and not DFT (89 atoms): 20 s on one shared H100.", "rev-vdW-DF2 force constants of an adsorbate by finite differences in our DFT code (89 atoms): 1,160 s on 16 vCPUs (AMD EPYC)."]}